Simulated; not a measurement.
{"formula": "MnFe5", "space_group": "Amm2", "property": "surface energy and work function", "of": {"face": "(1 0 2)", "terminations": ["Fe, with Fe at 0.08 Å and 2 Fe at 1.27 Å beneath it as cut", "MnFe, with 2 Fe at 1.23 Å beneath it as cut"]}, "method": {"name": "r²SCAN on a slab", "program": "dft", "known_error": "In our r²SCAN tests on four faces of Fe and Ni, work functions were 0.25 to 1.0 eV too low, and Fe's mean surface energy matched measurement; other magnets' are untested."}, "notes": ["Those differ slightly, which adds to the error of any difference between the runs, and can by itself fail a check.", "The slab was started in the crystal's magnetic order, and no other was tried at the face.", "The surface stress is rough: in our test on one face of a metal, it went from 0.8 to 1.9 N/m with the mesh and the thickness.", "The moments are sizes, for each element's outermost atoms, however deep those lie. Each is within a sphere whose radius is about 0.4 of its atom's shortest bond, so a change in that bond at the face changes the value by that alone.", "The cut breaks 38.9 Fe–Fe (2.51 to 2.70 Å) and 24.3 Mn–Fe (2.55 to 2.70 Å) bonds per nm², for the two new faces together.", "The slab's two sides differ, so its energy and stress are their means, and any pair of numbers is in the order of the terminations.", "The slab is bare and stoichiometric. A learned potential (PET-OMat) chose its cut and starting positions, from which r²SCAN relaxed it, with its middle held. A reconstruction may have been missed, and no other thickness was tried.", "The remaining notes are on the crystal's structure and ground state.", "r²SCAN puts the magnetic metals Cr, Fe and Co too low in energy beside many of their compounds, so one that has been made can seem unstable, most of all where that element is among its competing phases.", "r²SCAN can give a metal moments that are too large, or that the real one lacks, and can choose the wrong order."], "structure": {"cell": {"a": 4.294, "b": 2.462, "c": 14.309}, "sites": [["Mn", "2a", 0, 0, 0], ["Fe", "2a", 0, 0, 0.3348], ["Fe", "2a", 0, 0, 0.6704], ["Fe", "2b", 0.5, 0, 0.0959], ["Fe", "2b", 0.5, 0, 0.4254], ["Fe", "2b", 0.5, 0, 0.7607]], "relaxed_in": "r²SCAN", "starting_structure": "a calculated one from the Alexandria database", "slab": {"atoms": 24, "thickness_A": 14.7, "surface_cell": {"a": 2.46, "b": 8.43, "gamma": 98.4}}}, "values": {"mean_surface_energy_J_per_m2": 2.34, "work_function_eV": [4.17, 4.06], "mean_tensile_surface_stress_averaged_over_directions_N_per_m": -0.3, "outer_atoms_move_out_from_slab_middle_A": [{"Fe": -0.06}, {"Fe": -0.32, "Mn": 0.05}], "moment_within_spheres_of_topmost_atoms_μB": [{"Fe": 3.09, "Mn": 3.49}, {"Fe": 3.03, "Mn": 3.81}], "their_moment_within_spheres_in_the_crystal_μB": [{"Fe": 2.94, "Mn": 3.54}, {"Fe": 2.95, "Mn": 3.54}]}, "ground_state": {"method": "r²SCAN", "program": "dft", "energy_above_hull_meV_per_atom": 150, "magnetic_order": "ferromagnetic"}, "notes_on_the_results": {"notes": ["Another cut of this face gives 2.3 J/m², as the mean of its two sides."]}, "run_times": {"this_property": ["The learned potential PET-OMat, first guess at the structure, which DFT may not use (6 atoms): 9 s on 4 vCPUs (Intel Xeon).", "The learned potential PET-OMat, screening and relaxations of candidate slabs, 3 runs (at most 96 atoms): from 28 s (1 face) to 3.6 min (13 faces) on 16 vCPUs (AMD EPYC), summing to 4.8 min.", "r²SCAN relaxation in a fixed cell (18 atoms, 75 k-points, spin-polarised, cell with vacuum, 19 steps): 2.1 h on 4 vCPUs (AMD EPYC).", "r²SCAN single point (18 atoms, 176 k-points, spin-polarised, cell with vacuum): 2.1 min on 16 vCPUs (AMD EPYC).", "r²SCAN single point, 4 runs (spin-polarised): from 2.6 min (6 atoms, 2,860 k-points) to 5.5 min (12 atoms, 286 k-points, cell with vacuum) on 4 vCPUs, summing to 15 min.", "r²SCAN relaxation in a fixed cell (12 atoms, 135 k-points, spin-polarised, cell with vacuum, 5 steps): 2.4 min on 4 vCPUs (Intel Xeon Platinum 8488C).", "r²SCAN relaxation in a fixed cell, 3 runs (spin-polarised, cell with vacuum): from 44 s (12 atoms, 135 k-points, 6 steps) to 6.5 min (24 atoms, 75 k-points, 9 steps) on 16 vCPUs (AMD EPYC), summing to 9.6 min.", "r²SCAN single point, 3 runs (spin-polarised, cell with vacuum): from 49 s (12 atoms, 286 k-points) to 3.3 min (24 atoms, 154 k-points) on 16 vCPUs (AMD EPYC), summing to 7.1 min.", "Together these used 16 vCPU-hours.", "These runs were for 5 cuts of its faces together."]}}